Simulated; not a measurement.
{"material": "amorphous Ta₅₇Ti₃₃Si₁₀ oxide", "family": "optical oxide films and glasses", "design": {"base": "Ta", "second": "Ti", "second_percent": 33, "third": "Si", "third_percent": 10, "fourth": null, "fourth_percent": 0}, "nominal_atomic_percent": {"O": 69.56, "Si": 3.04, "Ta": 17.35, "Ti": 10.05}, "method": "The learned potential PET-MAD-S 1.6 cooled 6 melts of about 101 atoms (starting temperature 4100 to 4400 K) at 90 to 98 K/ps, with its pressure corrected to DFT's, to 45% of their starting temperature, and then to 300 K in a few ps. r²SCAN+rVV10 then relaxed each glass's atoms and volume at 0 K. Springs kept the hot anions from pairing. So fast a quench leaves more disorder than a real glass has, and the composition may really crystallise or unmix. VASP then calculated the cells in r²SCAN+rVV10 at one k-point, without spin. A cell counts as relaxed if no force is over 0.15 eV/Å. A learned potential proposes how the ions follow a strain or a field, and directions in which it slides are pinned. That can leave one cell's modulus a fifth too high. The moduli are Voigt's averages, an upper bound. Neighbours are counted within 1.32 times the cation's usual distance to its three nearest anions, and their means are over the cations. The mean bond length averages each kind of bond's median. The formation energy is from the elements' crystals and molecules, whose runs had their own cutoff and k-meshes, with no correction. The electrons' responses are plain r²SCAN's. The spectrum is of independent electrons on a finer mesh, with the empty bands raised by HSE06's shift. Tauc's line is fitted where α is 30,000 to 200,000 per cm, and no gap is given where it ends well below the cells' lowest transitions. The index is at 633 nm, from ε∞ in a finite field, with that spectrum's dispersion.", "check_against_measurements": {"summary": "Against measurements on dense films and bulk glasses of oxides and oxynitrides, this method's mean error, and its root-mean-square error in a change, were: density 1% low and 5% (45 cases); Young's modulus 18% low and 21% (29 cases); index 1% high and 3% (34 cases); dielectric constant κ 3% low and 37% (76 cases); Tauc gap 13% low and 23% (31 cases, and 1 with no value). Over amorphous materials of all sorts, they were 1% high and 2% for 50 bond lengths, and 1% high and 13% for 53 coordination numbers. No formation energy or thermal conductivity was compared.", "properties": {"density": {"bar": "met", "least_change_taken_as_resolved": "12%"}, "Young's modulus": {"bar": "missed, with an error in a change of 21% (23% among films), against a bar of 11% and 64% for predicting no change", "least_change_taken_as_resolved": "26%"}, "refractive index": {"bar": "missed, with an error in a change of 4.1% among films, against a bar of 3.5% and 19% for predicting no change", "least_change_taken_as_resolved": "7%"}, "dielectric constant κ": {"bar": "missed, with an error in a change of 37% (45% among films), against a bar of 15% and 90% for predicting no change", "least_change_taken_as_resolved": "57%"}, "Tauc gap": {"bar": "missed, with an error in a change of 23%, against a bar of 9% and 39% for predicting no change", "least_change_taken_as_resolved": "26%"}, "mean bond length": {"bar": "missed, with an error in a change of 2.7% among films, against a bar of 2% and 22% for predicting no change", "least_change_taken_as_resolved": "4%"}, "mean coordination number": {"bar": "missed, with an error in a change of 13% (15% among films), against a bar of 10% and 69% for predicting no change", "least_change_taken_as_resolved": "17%"}}}, "density_g_per_cm3": {"mean": 5.981, "standard_error": 0.108, "cells": 6}, "youngs_modulus_gpa": {"mean": 91.394, "standard_error": 7.988, "cells": 6}, "refractive_index": {"mean": 2.089, "standard_error": 0.019, "cells": 4}, "static_dielectric_constant": {"mean": 17.108, "standard_error": 1.289, "cells": 4}, "tauc_gap_ev": {"mean": 4.443, "standard_error": 0.027, "cells": 4}, "mean_coordination": {"mean": 5.362, "standard_error": 0.082, "cells": 6}, "mean_bond_length_angstrom": {"mean": 1.915, "standard_error": 0.007, "cells": 6}, "formation_energy_ev_per_atom": {"mean": -3.088, "standard_error": 0.007, "cells": 6}, "reuss_lower_bound_on_youngs_modulus_gpa": 80.104, "neighbours": {"O": {"Si": {"number": 0.175, "median_distance_angstrom": 1.635}, "Ta": {"number": 1.433, "median_distance_angstrom": 1.957}, "Ti": {"number": 0.738, "median_distance_angstrom": 1.901}}, "Si": {"O": {"number": 4.111, "median_distance_angstrom": 1.635}}, "Ta": {"O": {"number": 5.717, "median_distance_angstrom": 1.957}}, "Ti": {"O": {"number": 5.115, "median_distance_angstrom": 1.901}}}, "spectrum": {"note": "Near and below the gap it includes the defect states that so fast a quench leaves.", "photon_energy_ev": [3.4, 3.9, 4.4, 4.9, 5.4, 5.9, 6.4, 6.9, 7.4], "epsilon_2": [0.0, 0.0, 0.023, 0.669, 2.536, 4.379, 5.139, 5.126, 4.807]}, "notes_on_the_results": {"remarks": ["HSE06's highest filled and lowest empty levels at Γ, which may be a defect's, lie 4.44, 4.56, 4.20, 4.36 eV apart in the cells. It puts the six levels on each side of the gap 1.17 eV further apart, on average, than r²SCAN does.", "Tauc's line is fitted to the cells' mean r²SCAN spectrum of independent electrons, raised by that much, where α is 30,000 to 200,000 cm⁻¹. α first reaches 10,000 cm⁻¹ at 4.60 eV and 100,000 cm⁻¹ at 5.05 eV.", "The cells' own indices are 2.074, 2.044, 2.110, 2.127, and those cells' mean density is 5.828 g/cm³."]}, "run_times": ["melt and quench on the learned potential PET-MAD-S 1.6 (with VASP's single points, to correct its pressure), 4 runs (102 atoms): 9,415 to 12,140 s each on 4 vCPUs (AMD EPYC).", "r²SCAN+rVV10 relaxation in VASP, 6 runs (98 to 102 atoms): 712 to 6,259 s each on 16 vCPUs (AMD EPYC).", "r²SCAN response to a field in VASP, 4 runs (98 to 102 atoms): 1,290 to 2,645 s each on 16 vCPUs (AMD EPYC, Intel Xeon).", "r²SCAN response to a field in VASP (again, by damped steps, as the Born charges had missed their sum rule) (102 atoms): 4,615 s on 16 vCPUs (AMD EPYC).", "r²SCAN+rVV10 force constants in VASP, 4 runs (98 to 102 atoms): 625 to 819 s each on 16 vCPUs (AMD EPYC, Intel Xeon).", "r²SCAN+rVV10 elastic constants in VASP, 6 runs (98 to 102 atoms): 1,041 to 2,154 s each on 16 vCPUs (AMD EPYC, Intel Xeon).", "HSE06 levels in VASP, 4 runs (98 to 102 atoms): 269 to 339 s each on 16 vCPUs (AMD EPYC, Intel Xeon).", "r²SCAN optical spectrum in VASP, 4 runs (98 to 102 atoms): 552 to 1,056 s each on 16 vCPUs (AMD EPYC, Intel Xeon).", "melt and quench on the learned potential PET-MAD-S 1.6, 2 runs (98 to 102 atoms): 3,954 to 16,449 s each on 4 vCPUs (AMD EPYC, Intel Xeon)."]}